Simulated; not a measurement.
{"formula": "Rb5NaAs2", "space_group": "P6_3/mmc", "property": "lattice thermal conductivity", "of": {"temperature_K": 300}, "method": {"name": "harmonic phonons by finite displacements in r²SCAN+rVV10", "program": "Our DFT code for the forces and phonopy 4.13 for the interpolation, with our own scripts for the force constants and sums", "known_error": "In our tests of r²SCAN, 11 of 136 crystals with a measured structure had an imaginary mode, and in 7 crystals whose lowest mode was at 20i to 73i cm⁻¹, VASP's lay within 9 cm⁻¹ of it."}, "caution": "Some of these results are doubtful; see the notes after them.", "values": {"conductivity_W_per_m_K": null}, "structure": {"cell": {"a": 6.074, "c": 20.673}, "sites": [["Rb", "2c", "1/3", "2/3", 0.25], ["Rb", "4e", 0, 0, 0.1237], ["Rb", "4f", "1/3", "2/3", 0.0519], ["Na", "2d", "1/3", "2/3", 0.75], ["As", "4f", "1/3", "2/3", 0.6177]], "relaxed_in": "r²SCAN+rVV10", "starting_structure": "a calculated one from the Alexandria database"}, "ground_state": {"method": "r²SCAN+rVV10", "program": "our DFT code", "energy_above_hull_meV_per_atom": 39, "magnetic_order": "none"}, "notes_on_the_results": {"notes": ["No conductivity was calculated, since the Boltzmann equation needs every phonon to be real.", "With so small a gap the electrons are smeared by 0.15 eV, as a metal's are, which can put some of them across it.", "There are imaginary modes at 4 of the 4 wavevectors that were calculated. The lowest calculated mode is 15i cm⁻¹ at M. It has 83% of its kinetic energy on Rb and 11% on Na, and moves the atoms mostly perpendicular to c. Rb moves furthest. So the crystal would probably distort at 0 K, unless zero-point motion prevents it. Heat can make such a structure stable, which harmonic phonons can't show.", "The remaining notes are on the crystal's structure and ground state.", "In r²SCAN+rVV10, a gap as narrow as this crystal's is often half the real one, or less."]}, "run_times": {"this_property": ["Our DFT code, r²SCAN+rVV10 single point (16 atoms, 72 k-points): 52 s on 4 vCPUs (Intel Xeon).", "Our DFT code, r²SCAN+rVV10 single point, 61 runs: from 19 s (16 atoms, 72 k-points) to 5.1 min (32 atoms, 128 k-points) on 16 vCPUs, summing to 81 min.", "phonopy, phonon spectrum and thermal properties from given force constants (16 atoms): 2 s on 4 vCPUs (AMD EPYC).", "phonopy, phonon density of states from given force constants (16 atoms): 2 s on 4 vCPUs (AMD EPYC).", "Together these used 22 vCPU-hours."]}}